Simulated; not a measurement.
{"formula": "CrSbSe", "space_group": "P2_13", "property": "magnetic ordering temperature, exchange couplings and magnons", "method": {"name": "r²SCAN linear response, with a classical Monte Carlo", "program": "The DFT code and UppASD 6.0.2"}, "notes": ["The spins are turned slightly, with all the electrons free to relax, and the energy is mapped on E = −Σ J e·e over pairs of unit vectors, so a positive J favours parallel spins.", "The magnons are from linear spin-wave theory without anisotropy.", "The Curie–Weiss temperature is much rougher than an ordering temperature, and can have the wrong sign where couplings compete.", "A coupling's neighbours are the number of such pairs that an atom of its first site has, on average.", "With the same couplings, quantum spins S would have mean-field and Curie–Weiss temperatures (S + 1)/S times as large as these classical ones.", "The values leave out spin–orbit coupling.", "The remaining notes are on the crystal's structure and ground state.", "r²SCAN can choose the wrong magnetic order, or give one to a crystal that really has none."], "caution": "The crystal's structure or ground state is in some doubt; see the notes after the results.", "structure": {"cell": {"a": 6.403}, "sites": [["Cr", "4a", 0.2627, 0.2627, 0.2627], ["Sb", "4a", 0.6282, 0.6282, 0.6282], ["Se", "4a", 0.866, 0.866, 0.866]], "relaxed_in": "r²SCAN", "starting_structure": "a calculated one from the Alexandria database"}, "values": {"curie_temperature_K": 231, "mean_field_temperature_K": 306, "curie_weiss_temperature_K": 306, "model_keeps_the_order": true, "magnon_bandwidth_meV": 75, "spin_wave_stiffness_meV_Å2": 151, "exchange_stiffness_pJ_per_m": 2.8, "mean_spins_with_what_they_induce_μB": {"Cr": 3.0}, "chief_couplings": [{"pair": "Cr–Cr", "distance_Å": 4.42, "neighbours": 6, "J_meV": 8.6}, {"pair": "Cr–Cr", "distance_Å": 4.65, "neighbours": 6, "J_meV": 5.9}, {"pair": "Cr–Cr", "distance_Å": 6.4, "neighbours": 6, "J_meV": -0.35}, {"pair": "Cr–Cr", "distance_Å": 8.04, "neighbours": 6, "J_meV": -1.0}, {"pair": "Cr–Cr", "distance_Å": 9.06, "neighbours": 6, "J_meV": -0.45}, {"pair": "Cr–Cr", "distance_Å": 9.06, "neighbours": 6, "J_meV": -0.05}]}, "ground_state": {"method": "r²SCAN", "program": "dft", "energy_above_hull_meV_per_atom": 95, "magnetic_order": "ferromagnetic"}, "notes_on_the_results": {"notes": ["In this calculation it is an insulator. The moment on Sb (0.14 μB) counts as induced, and not as a spin. Induced moments are by Hirshfeld's partitioning.", "All of one atom's couplings add up to: Cr +79.2 meV. The model fades them out between 7 and 14 Å, and each sum is of the faded ones, though the chief couplings are given whole.", "In the model this order is stable against every small turn, so no spiral, canting or other order lies lower.", "The response is on a k-mesh of 125 points, with a smearing of 0.05 eV.", "For Cr, Mn, Fe and Ni, r²SCAN's couplings are usually too strong (judging by Alaei et al., arXiv:2504.15764). Classical spins order too low, which partly hides that in the temperature.", "The remaining notes are on the crystal's structure and ground state.", "Without a U, the gap in r²SCAN of a compound with moments on an open d shell can be several times too narrow."]}, "run_times": {"this_property": ["r²SCAN single point with exchange couplings (12 atoms, 5×5×5 k-mesh, spin-polarised): 3.9 min on 16 vCPUs (Intel Xeon).", "UppASD, classical Heisenberg Monte Carlo temperature scan with the model's ground state and spin waves (4 spins and 352 couplings per cell, supercells of some thousands of spins): 1.9 min on 2 vCPUs (AMD EPYC).", "Together these used 66 vCPU-minutes."]}}